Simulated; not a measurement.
{"formula": "CaNiGeSi2", "space_group": "I4mm", "property": "Bader charges", "method": {"name": "r²SCAN, with Bader's analysis of the density", "program": "our DFT code", "known_error": "In our tests on over 100 crystals, our DFT code's and VASP's mean charges of an element differed by 0.01 e in the median, and by about 0.3 e at most, in perchlorates, where our DFT code's match a calculation with all the electrons."}, "notes": ["A Bader charge is not an oxidation state: in a salt it's usually smaller, and in an alloy it also counts how the atoms share the space.", "Our own script averages the atoms' charges, and gives any maximum of the density on a bond between two like atoms of a non-metal or metalloid to those atoms.", "Electrons between the atoms, as in an electride, count as an atom's unless the density has a maximum there."], "values": {"mean_charges_e": {"Ca": 1.39, "Ni": -0.83, "Ge": -0.64, "Si": 0.05}, "mean_basin_volumes_Å3": {"Ca": 12.9, "Ni": 15.8, "Ge": 20.7, "Si": 16.7}}, "structure": {"cell": {"a": 4.105, "c": 9.839}, "sites": [["Ca", "2a", 0, 0, 0], ["Ni", "2a", 0, 0, 0.3481], ["Ge", "2a", 0, 0, 0.586], ["Si", "4b", 0, 0.5, 0.2484]], "relaxed_in": "r²SCAN", "starting_structure": "a calculated one from the Open Quantum Materials Database"}, "ground_state": {"method": "r²SCAN", "program": "our DFT code", "energy_above_hull_meV_per_atom": 66, "magnetic_order": "none"}, "run_times": {"this_property": ["Our DFT code, r²SCAN single point with Bader charges (5 atoms, 1,125 k-points): 14 s on 4 vCPUs (AMD EPYC)."]}}